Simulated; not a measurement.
{"formula": "Mn3V(PO4)6", "space_group": "R3", "property": "Bader charges", "method": {"name": "r²SCAN+U (U = 1.7 eV on Mn and 1 eV on V), with Bader's analysis of the density", "program": "our DFT code", "known_error": "In our tests on over 100 crystals, our DFT code's and VASP's mean charges of an element differed by 0.01 e in the median, and by about 0.3 e at most, in perchlorates, where our DFT code's match a calculation with all the electrons."}, "notes": ["Sites are numbered by element in the order of the structure's list, and are given only where an element's atoms differ by 0.05 e or more.", "A Bader charge is not an oxidation state: in a salt it's usually smaller, and in an alloy it also counts how the atoms share the space.", "Our own script averages the atoms' charges, and gives any maximum of the density on a bond between two like atoms of a non-metal or metalloid to those atoms.", "Electrons between the atoms, as in an electride, count as an atom's unless the density has a maximum there.", "The remaining notes are on the crystal's structure and ground state.", "r²SCAN+U can choose the wrong magnetic order, or give one to a crystal that really has none."], "caution": "The crystal's structure or ground state is in some doubt; see the notes after the results.", "structure": {"cell": {"a": 8.129, "c": 21.411}, "sites": [["Mn", "3a", 0, 0, 0], ["Mn", "3a", 0, 0, 0.2139], ["Mn", "3a", 0, 0, 0.5069], ["V", "3a", 0, 0, 0.7212], ["P", "9b", 0.0015, 0.2858, 0.6087], ["P", "9b", 0.0026, 0.7211, 0.1108], ["O", "9b", 0.0065, 0.8135, 0.0487], ["O", "9b", 0.0284, 0.1959, 0.9474], ["O", "9b", 0.0822, 0.2172, 0.5562], ["O", "9b", 0.0884, 0.2207, 0.2639], ["O", "9b", 0.1478, 0.4798, 0.3366], ["O", "9b", 0.1599, 0.6857, 0.437], ["O", "9b", 0.1985, 0.7473, 0.8304], ["O", "9b", 0.2016, 0.7549, 0.1229]], "relaxed_in": "r²SCAN+U (U = 1.7 eV on Mn and 1 eV on V)", "starting_structure": "a calculated one from the Alexandria database"}, "values": {"mean_charges_e": {"Mn": 2.17, "V": 2.51, "P": 3.9, "O": -1.35}, "charges_of_unlike_sites_e": {"O1": -1.38, "O2": -1.33, "O3": -1.35, "O4": -1.36, "O5": -1.35, "O6": -1.31, "O7": -1.36, "O8": -1.37}, "mean_basin_volumes_Å3": {"Mn": 6.5, "V": 6.0, "P": 2.8, "O": 14.8}}, "ground_state": {"method": "r²SCAN+U", "program": "our DFT code", "energy_above_hull_meV_per_atom": 56, "magnetic_order": "ferrimagnetic", "kind_of_order_is_decided_in_this_method": false}, "notes_on_the_results": {"notes": ["The basins leave out 3% of the cell, where the density is under 0.001 electrons per bohr³.", "The remaining notes are on the crystal's structure and ground state.", "The magnetic order is undecided, since the lowest states are too close to rank with confidence.", "The ground state's Fermi level lies less than 0.1 eV below a gap of about 1.8 eV, with 1 hole between them for every 34 atoms. A functional without exact exchange, or a high symmetry, can spread out a carrier that the real crystal traps.", "The crystal comes out as a metal with its U, which suits insulators: a U favours moments, and an order of charges or orbitals that would open a gap can be missed."]}, "run_times": {"this_property": ["Our DFT code, r²SCAN+U single point with Bader charges (34 atoms, 6×6×6 k-mesh, spin-polarised): 6.3 min on 16 vCPUs (AMD EPYC)."]}}